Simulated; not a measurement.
{"formula": "AgCr5S8", "space_group": "P2_1/m", "property": "effective masses", "method": {"name": "r²SCAN without spin–orbit coupling or phonons, as the bare bands' conductivity masses, averaged over each edge's carriers at 300 K", "program": "The DFT code and BoltzTraP2 26.3.1"}, "notes": ["A carrier's mass is the harmonic mean over directions.", "The distance to the next band is the least at one k-point, among the states within 0.1 eV of the edge.", "The moments are held in their order, which a real crystal may have lost at 300 K. Another order, even of nearly the same energy, can halve or double a heavy mass.", "The remaining notes are on the crystal's structure and ground state.", "r²SCAN can choose the wrong magnetic order, or give one to a crystal that really has none."], "caution": "Some of these results are doubtful; see the notes after them.", "structure": {"cell": {"a": 5.951, "b": 6.94, "c": 12.467, "beta": 97.01}, "sites": [["Ag", "2e", 0.3515, 0.25, 0.5308], ["Cr", "2a", 0, 0, 0], ["Cr", "2e", 0.4584, 0.25, 0.7799], ["Cr", "2e", 0.5441, 0.25, 0.2221], ["Cr", "4f", 0.0788, 0.502, 0.2346], ["S", "2e", 0.1291, 0.25, 0.8859], ["S", "2e", 0.2587, 0.25, 0.3374], ["S", "2e", 0.7428, 0.25, 0.6597], ["S", "2e", 0.8708, 0.25, 0.115], ["S", "4f", 0.2512, -0.0006, 0.6764], ["S", "4f", 0.3582, 0.0008, 0.1116]], "relaxed_in": "r²SCAN", "starting_structure": "a calculated one from the Materials Project"}, "values": {"electron_mass_mₑ": 4.2, "electron_masses_by_direction_mₑ": {"along b": 2.4, "at 13° from [10−1]": 5.7, "at 26° from [101]": 7.6}, "electron_density_of_states_mass_mₑ": 3.0, "effective_density_of_conduction_states_at_300_K_per_cm3": 1.3e+20, "distance_to_the_next_conduction_band_of_its_spin_eV": 0.04, "hole_mass_mₑ": 2.3, "hole_masses_by_direction_mₑ": {"at 16° from [10−1]": 1.2, "along b": 3.2, "at 23° from [101]": 5.5}, "hole_density_of_states_mass_mₑ": 2.8, "effective_density_of_valence_states_at_300_K_per_cm3": 1.2e+20, "distance_to_the_next_valence_band_of_its_spin_eV": 0.03}, "ground_state": {"method": "r²SCAN", "program": "dft", "energy_above_hull_meV_per_atom": 22, "magnetic_order": "antiferromagnetic", "kind_of_order_is_decided_in_this_method": false}, "notes_on_the_results": {"notes": ["The gap of these bands, 0.70 eV, is well under HSE06's, 1.34, but HSE06 can overstate the gaps of such compounds, so either may be the nearer.", "The magnetic cell is twice as large as the crystal's primitive cell. That folds the bands, so the next band can be the same one, brought from another wavevector.", "The remaining notes are on the crystal's structure and ground state.", "The magnetic order is undecided, since the lowest states are too close to rank with confidence.", "Against the structure on which the magnetic orders were first compared, the lowest one's relaxation strains the crystal by up to 1.2% and shifts atoms by up to 0.10 Å.", "Without a U, the gap in r²SCAN of a compound with moments on an open d shell can be several times too narrow."], "on_the_method": {"known_error": "We have no test on magnets or on bands as narrow as its electrons', whose masses depend strongly on the functional, and whose real carriers often hop as small polarons."}}, "run_times": {"this_property": ["r²SCAN single point with band energies, 9 runs (56 atoms, 48 k-points, spin-polarised): from 79 s (bands at 20 k-points) to 7.1 min (bands at 160 k-points) on 16 vCPUs (AMD EPYC), summing to 42 min.", "BoltzTraP2, band interpolation and Boltzmann transport (56 atoms, 24 bands, 430 irreducible k-points): 15 s on 4 vCPUs (AMD EPYC).", "Together these used 11 vCPU-hours."]}}